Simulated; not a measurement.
{"subject": "A step of wet etching: the Si–C bond of Si(OSiH₃)₂(OH)–CH₃, attacked in water by H₂O₂, as an oxidant, with 3 further water molecules", "context": "The cluster is a free molecule that stands for one site of a low-k organosilicate, with no lattice to hold it. The etchant is met in peroxide baths. Clusters and etchants are crossed systematically, so this needn't be a workable etch, and one step's rate isn't a film's etch rate.", "cluster_smiles": "O[Si:1](O[SiH3])(O[SiH3])[CH3:2]", "etchant_smiles": "[OH:3][OH:4]", "numbered_atoms": "1 is the centre, 2 leaves it, and 3 or an atom like it attacks, and parts from 4. Protons on N, O, S and halogens are free to move, so the names are of the starting forms.", "total_charge": 0, "method": {"search": "A learned potential (OrbMol-v2), with a correction for the solvent that we fitted to DFT, searched at random for the complexes, intermediates and saddles, with protons passing directly or by way of the other molecules. It kept only paths on which the named etchant breaks the named bond, though a water may bind the centre too, and which leave the cluster's other bonds whole. So an attack by another of the molecules, on another bond or on a capping group may be faster. Most of that search ran on a quicker network that we taught to copy the potential, which then refined the lowest. All structures are closed shells, so no path by way of radicals, or of the solid's own electrons and holes, was searched.", "structures_and_vibrations": "B3LYP-D4 in PySCF, in a C-PCM continuum of water with SMD's radii (but at least 2 Å for metals), then converged the lowest candidates, followed each saddle downhill to both its ends by relaxations in short steps, and gave the vibrations, by differences of its forces. Its basis is def2-SVP on H to F, and def2-TZVP on heavier atoms without the main groups' f functions, with diffuse functions on N, chalcogens and halogens. Every structure, vibration and energy here is from DFT or beyond. ", "energies": "Final energies are single points by PySCF, in the def2-TZVPD basis with density fitting, in SMD's continuum of water at 25 °C, with SMD18's radii for Br and I and at least 2 Å for each metal. Elements past Kr have def2's scalar-relativistic core potentials, and there is no other relativity, no spin–orbit coupling and no counterpoise correction. The second continuum is C-PCM, with 1.2 times the van der Waals radii (1.32 Å for H, and at least 2.4 Å for metals) and no surface tensions. The values in a vacuum are on the same structures. There most ions with two or more negative charges don't bind their last electrons, which only the basis holds in. CCSD(T) is a composite estimate of its basis limit in a vacuum, with ωB97M-V's solvation energy added: Hartree–Fock in quadruple zeta, MP2's correlation extrapolated from triple and quadruple zeta (both by PySCF), and Psi4's DLPNO-CCSD(T) less its local MP2 in triple zeta, with its normal cut-offs, but for a tight one on pairs and looser ones on triples. The bases are jun-cc-pV(n+d)Z for H, B to F and Al to Cl, cc-pwCVnZ for the d block, and aug-cc-pwCVnZ less its highest diffuse shell for the heavier p block, with core potentials from Cu on. The d block's outer cores and the heavier p block's d shells are correlated, and other cores are frozen. On 14 small reactions of ours, the local approximation was 0.014 eV (0.6% of their mean size) from canonical CCSD(T) on average, and at most 0.04 eV (3%), and bound every complex a little too weakly.", "charges_and_bond_orders": "Charges, Wiberg's bond orders (both in intrinsic atomic orbitals) and frontier levels are ωB97M-V's in SMD. Atoms are numbered by their lines in that point's own structure, and angles are in degrees.", "free_energies": "A free energy adds to each method's energy the zero-point and thermal terms of a rigid rotor and harmonic oscillator, with Grimme's free-rotor entropy for soft modes, at 1 mol/L. Each state is the lowest arrangement that was found for it, with no symmetry number or entropy of conformers, so values are for one bond. Changes of conformer and of hydrogen bonds, the moves of protons away from an intermediate's centre or within the reactants' and products' complexes, and a metal's uptake of water are all taken to be fast.", "barriers_and_rates": "The barrier is the largest rise in free energy along the path, from the separate reactants, their complex, or any intermediate that is reached before that rise's top. B3LYP-D4, with estimated thermal terms, judges which minima off the path are so reached. But where such a minimum seemed deep enough to raise the barrier, and its way in lay within about 30 kJ/mol of that top, ωB97M-V at 25 °C settles it for all methods. Every method's barrier is along the path that is lowest by ωB97M-V, which needn't be its own lowest. Rates are Eyring's, with no tunnelling or recrossing. The continuum is that of pure water at 25 °C at every temperature, which is a rough stand-in for a hot or concentrated bath, and its own entropy is counted in the energy. Bringing molecules together costs a gas's entropy here, so a barrier from the separate reactants probably grows too fast with temperature, by roughly 15 kJ/mol in 100 K, and these rates give no reliable activation energy."}, "known_errors": "These calculations missed their check against measurements, in every method. On 31 measured rates of molecules in water, ωB97M-V's barriers are 13 kJ/mol (17%) off on average, which is over a hundredfold in rate. It orders 49 of 53 clearly different pairs of molecules' rates rightly, but its differences are about as far off as the measured ones are large. Against 19 etch rates of Si, Ge and their compounds, each taken as one site's barrier, it's 27 kJ/mol (30%) off, and orders only 16 of 21 clear pairs rightly, so it doesn't predict selectivities. Its 22 activation energies are 30 kJ/mol (51%) too low on average. No molecule tested an oxidation, fluoride's attack on Si, or any bond of Si or Ge but Si–O, and nothing tested HfO₂, ZrO₂, a low-k film or any III–V compound but AlN. In our oxidations by peroxides, ωB97M-V is on average 14 kJ/mol (about 12% of the barrier) above CCSD(T) at 100 highest saddles whose O–O is over 1.7 Å, by up to 49, but on average level with it at 292 shorter ones. So a barrier with a long O–O is probably too high, and its choice between two mechanisms with unlike O–O lengths is unreliable. The products' complex is the lowest oxidised form that was found, which may lie further steps beyond the last saddle. In our own tests, three new searches in place of the one, with an earlier and less thorough way of following them up, moved 102 barriers by 4 kJ/mol (6%) on average, 13 of them by over 10, and by at most 26. Converging and vibrating the structures again in a triple-zeta basis on every atom moved 21 smaller cases' barriers by 1.2 kJ/mol (1.4%) on average, and by at most 4. The forces leave out the grid's response. Adding it, on a finer grid, moved 34 structures' free energies by 0.3 kJ/mol on average (0.4% of a typical barrier), and by at most 3.", "separate_reactants": {"about": "The zero of every level is the cluster alone at 1 mol/L, and the etchant together with its waters at 1 mol/L, each in the continuum.", "cluster": {"centre": "Si2", "centre's_charge": 1.85, "centre's_neighbours": [{"atoms": "Si2–C1", "group": "CH₃, which leaves", "length_ang": 1.836, "bond_order": 0.81, "charge": -0.94}, {"atoms": "Si2–O3", "group": "OH", "length_ang": 1.646, "bond_order": 0.76, "charge": -0.91, "hydrogen_bonds_accepted": 0, "angle_from_the_leaving_atom": 108}, {"atoms": "Si2–O4", "group": "O(Si)", "length_ang": 1.638, "bond_order": 0.72, "charge": -1.02, "hydrogen_bonds_accepted": 0, "angle_from_the_leaving_atom": 112}, {"atoms": "Si2–O6", "group": "O(Si)", "length_ang": 1.639, "bond_order": 0.72, "charge": -1.02, "hydrogen_bonds_accepted": 0, "angle_from_the_leaving_atom": 110}], "highest_filled_eV": -10.955, "lowest_empty_eV": 0.766, "imaginary_modes_counted_as_real_per_cm": ["15i"]}, "etchant_with_its_waters": {"molecules": "H₂O₂ + 3 H₂O", "highest_filled_eV": -10.452}}, "mechanism": "oxidation in several steps", "lowest_path_found": [{"point": "the reactants' complex", "molecules": "Si₃CH₁₀O₃ + H₂O₂ + 3 H₂O", "free_energy_at_25_C_kJ_per_mol": {"ωB97M-V": 27.2, "PBE0-D3(BJ)": 22.6, "r²SCAN-D4": 21.1, "LC-ωPBE-D3(BJ)": 27.6, "ωB97M-V in C-PCM": 24.3}, "energy_without_thermal_terms_by_ωB97M-V_kJ_per_mol": -37.0, "centre": "Si2", "centre's_charge": 1.83, "centre's_neighbours": [{"atoms": "Si2–C7", "group": "CH₃, which leaves", "length_ang": 1.834, "bond_order": 0.82, "charge": -0.93}, {"atoms": "Si2–O1", "group": "OH", "length_ang": 1.639, "bond_order": 0.77, "charge": -0.9, "hydrogen_bonds_accepted": 1, "angle_from_the_leaving_atom": 110}, {"atoms": "Si2–O3", "group": "O(Si)", "length_ang": 1.635, "bond_order": 0.73, "charge": -1.01, "hydrogen_bonds_accepted": 0, "angle_from_the_leaving_atom": 112}, {"atoms": "Si2–O5", "group": "O(Si)", "length_ang": 1.66, "bond_order": 0.68, "charge": -1.0, "hydrogen_bonds_accepted": 1, "angle_from_the_leaving_atom": 110}]}, {"point": "saddle 1", "what": "Between the two ends of its descents, Si2–O8 forms, H23 moves from O8 to O11 and H27 moves from O11 to O10.", "unstable_mode_per_cm": "598i", "that_mode_mostly_changes": ["O10–H27", "O11–H27"], "free_energy_at_25_C_kJ_per_mol": {"ωB97M-V": 97.7, "PBE0-D3(BJ)": 94.5, "r²SCAN-D4": 79.2, "LC-ωPBE-D3(BJ)": 98.9, "ωB97M-V in C-PCM": 101.1}, "energy_without_thermal_terms_by_ωB97M-V_kJ_per_mol": 40.6, "note": "By ωB97M-V, with the thermal terms, it lies under a neighbouring minimum, and so is no barrier from that side.", "centre": "Si2", "centre's_charge": 1.76, "centre's_neighbours": [{"atoms": "Si2–C7", "group": "CH₃, which leaves", "length_ang": 1.873, "bond_order": 0.77, "charge": -0.92}, {"atoms": "Si2–O1", "group": "OH", "length_ang": 1.71, "bond_order": 0.65, "charge": -0.86, "hydrogen_bonds_accepted": 1, "angle_from_the_leaving_atom": 123}, {"atoms": "Si2–O3", "group": "O(Si)", "length_ang": 1.668, "bond_order": 0.67, "charge": -1.0, "hydrogen_bonds_accepted": 0, "angle_from_the_leaving_atom": 121}, {"atoms": "Si2–O5", "group": "O(Si)", "length_ang": 1.748, "bond_order": 0.56, "charge": -1.04, "hydrogen_bonds_accepted": 0, "angle_from_the_leaving_atom": 95}, {"atoms": "Si2–O8", "group": "O(O)", "length_ang": 1.911, "bond_order": 0.41, "charge": -0.5, "hydrogen_bonds_accepted": 1, "angle_from_the_leaving_atom": 86}], "other_changing_bonds": [{"atoms": "O8–H23", "length_ang": 1.47, "bond_order": 0.22}, {"atoms": "O10–H27", "length_ang": 1.243, "bond_order": 0.39}, {"atoms": "O11–H23", "length_ang": 1.049, "bond_order": 0.62}, {"atoms": "O11–H27", "length_ang": 1.179, "bond_order": 0.45}]}, {"point": "intermediate 1", "what": "an adduct", "molecules": "Si₃CH₁₁O₅⁻ + H₃O⁺ + 2 H₂O", "free_energy_at_25_C_kJ_per_mol": {"ωB97M-V": 108.7, "PBE0-D3(BJ)": 107.0, "r²SCAN-D4": 92.0, "LC-ωPBE-D3(BJ)": 113.7, "ωB97M-V in C-PCM": 112.5}, "energy_without_thermal_terms_by_ωB97M-V_kJ_per_mol": 33.1, "centre": "Si2", "centre's_charge": 1.77, "centre's_neighbours": [{"atoms": "Si2–C7", "group": "CH₃, which leaves", "length_ang": 1.878, "bond_order": 0.76, "charge": -0.91}, {"atoms": "Si2–O1", "group": "OH", "length_ang": 1.716, "bond_order": 0.64, "charge": -0.83, "hydrogen_bonds_accepted": 1, "angle_from_the_leaving_atom": 121}, {"atoms": "Si2–O3", "group": "O(Si)", "length_ang": 1.671, "bond_order": 0.67, "charge": -1.0, "hydrogen_bonds_accepted": 0, "angle_from_the_leaving_atom": 122}, {"atoms": "Si2–O5", "group": "O(Si)", "length_ang": 1.763, "bond_order": 0.55, "charge": -1.05, "hydrogen_bonds_accepted": 0, "angle_from_the_leaving_atom": 94}, {"atoms": "Si2–O9", "group": "O(O)", "length_ang": 1.865, "bond_order": 0.45, "charge": -0.53, "hydrogen_bonds_accepted": 1, "angle_from_the_leaving_atom": 86}]}, {"point": "saddle 2", "what": "Between the two ends of its descents, C7–O9 forms, Si2–C7 breaks, O8–O9 breaks and H23 moves from O10 to O8.", "unstable_mode_per_cm": "539i", "that_mode_mostly_changes": ["O8–O9", "C7–O9"], "free_energy_at_25_C_kJ_per_mol": {"ωB97M-V": 174.2, "PBE0-D3(BJ)": 162.3, "r²SCAN-D4": 123.7, "LC-ωPBE-D3(BJ)": 199.8, "ωB97M-V in C-PCM": 175.8}, "energy_without_thermal_terms_by_ωB97M-V_kJ_per_mol": 104.8, "centre": "Si2", "centre's_charge": 1.8, "centre's_neighbours": [{"atoms": "Si2–C7", "group": "CH₃, which leaves", "length_ang": 1.978, "bond_order": 0.57, "charge": -0.8}, {"atoms": "Si2–O1", "group": "OH", "length_ang": 1.683, "bond_order": 0.69, "charge": -0.88, "hydrogen_bonds_accepted": 1, "angle_from_the_leaving_atom": 124}, {"atoms": "Si2–O3", "group": "O(Si)", "length_ang": 1.714, "bond_order": 0.58, "charge": -1.03, "hydrogen_bonds_accepted": 0, "angle_from_the_leaving_atom": 91}, {"atoms": "Si2–O5", "group": "O(Si)", "length_ang": 1.67, "bond_order": 0.68, "charge": -1.02, "hydrogen_bonds_accepted": 0, "angle_from_the_leaving_atom": 121}, {"atoms": "Si2–O9", "group": "O(O)", "length_ang": 1.762, "bond_order": 0.54, "charge": -0.49, "hydrogen_bonds_accepted": 0, "angle_from_the_leaving_atom": 71}], "other_changing_bonds": [{"atoms": "C7–O9", "length_ang": 2.188, "bond_order": 0.26}, {"atoms": "O8–O9", "length_ang": 1.737, "bond_order": 0.63}, {"atoms": "O8–H23", "length_ang": 1.026, "bond_order": 0.66}, {"atoms": "O10–H23", "length_ang": 1.57, "bond_order": 0.17}]}, {"point": "the products' complex", "molecules": "Si₃CH₁₀O₄ + 4 H₂O", "free_energy_at_25_C_kJ_per_mol": {"ωB97M-V": -305.5, "PBE0-D3(BJ)": -302.9, "r²SCAN-D4": -307.5, "LC-ωPBE-D3(BJ)": -302.3, "ωB97M-V in C-PCM": -306.9}, "energy_without_thermal_terms_by_ωB97M-V_kJ_per_mol": -376.8, "centre": "Si2", "centre's_charge": 1.94, "centre's_neighbours": [{"atoms": "Si2–C7", "group": "CH₃(O), which leaves", "length_ang": 2.727, "bond_order": 0, "charge": -0.21}, {"atoms": "Si2–O1", "group": "OH", "length_ang": 1.615, "bond_order": 0.81, "charge": -0.92, "hydrogen_bonds_accepted": 0}, {"atoms": "Si2–O3", "group": "O(Si)", "length_ang": 1.616, "bond_order": 0.74, "charge": -1.01, "hydrogen_bonds_accepted": 0}, {"atoms": "Si2–O5", "group": "O(Si)", "length_ang": 1.639, "bond_order": 0.69, "charge": -1.01, "hydrogen_bonds_accepted": 1}, {"atoms": "Si2–O9", "group": "O(C)", "length_ang": 1.64, "bond_order": 0.7, "charge": -0.74, "hydrogen_bonds_accepted": 1}]}], "barrier": {"at_25_C_kJ_per_mol": {"ωB97M-V": 174.2, "PBE0-D3(BJ)": 162.3, "r²SCAN-D4": 123.7, "LC-ωPBE-D3(BJ)": 199.8, "ωB97M-V in C-PCM": 175.8}, "range_over_the_methods_kJ_per_mol": 76.1, "that_range_as_percent_of_ωB97M-V's_barrier": 44, "by_ωB97M-V_it_runs": "from the separate reactants to saddle 2", "its_parts_by_ωB97M-V_kJ_per_mol": {"energy_in_a_vacuum": 76.4, "the_continuum": 28.4, "zero_point_energy": 7.1, "thermal_enthalpy": -4.5, "minus_T_times_entropy": 66.8}, "the_same_rise_by_the_structures'_B3LYP-D4_kJ_per_mol": 161.9}, "rates": [{"celsius": 25, "barrier_by_ωB97M-V_kJ_per_mol": 174.2, "log10_of_the_rate_per_second_with_1_mol_per_L_of_etchant": {"ωB97M-V": -17.7, "PBE0-D3(BJ)": -15.6, "r²SCAN-D4": -8.9, "LC-ωPBE-D3(BJ)": -22.2, "ωB97M-V in C-PCM": -18.0}, "log10_of_the_dilute_rate_constant_from_the_separate_reactants_by_ωB97M-V_L_per_mol_s": -17.7}, {"celsius": 80, "barrier_by_ωB97M-V_kJ_per_mol": 186.4, "log10_of_the_rate_per_second_with_1_mol_per_L_of_etchant": {"ωB97M-V": -14.7, "PBE0-D3(BJ)": -12.9, "r²SCAN-D4": -7.2, "LC-ωPBE-D3(BJ)": -18.5, "ωB97M-V in C-PCM": -14.9}}], "net_reaction": {"about": "That bond's reaction with the neutral reagent, between separate molecules in the continuum with no explicit water, each at 1 mol/L but for water, which is pure. The path's own products may differ from these, as by taking up water. Against eight measured equilibria, ωB97M-V's net reactions are 28 kJ/mol (109%) too favourable for the four in which HF replaces a borate's OH, and 6 (47%) off on average for the rest.", "smiles": "C[Si](O)(O[SiH3])O[SiH3] + OO >> CO[Si](O)(O[SiH3])O[SiH3] + O", "free_energy_at_25_C_kJ_per_mol": {"ωB97M-V": -322.2, "PBE0-D3(BJ)": -315.8, "r²SCAN-D4": -318.7, "LC-ωPBE-D3(BJ)": -321.4, "CCSD(T)": -332.2, "ωB97M-V in C-PCM": -323.8}, "energy_without_thermal_terms_by_ωB97M-V_kJ_per_mol": -342.7}, "other_saddles_or_held_points": {"about": "These are the structures' own B3LYP-D4 energies, with no thermal terms, above the reactants' complex. None is on the paths above.", "list": [{"between": ["the reactants' complex", "an adduct"], "is_a_saddle": true, "energy_kJ_per_mol": 122.4, "changing_bonds_ang": ["Si–O 1.88", "O–H 1.22", "O–H 1.79", "O–H 1.20"]}, {"between": ["the reactants' complex", "the products' complex"], "is_a_saddle": true, "energy_kJ_per_mol": 146.2, "changing_bonds_ang": ["Si–C 1.98", "Si–O 1.79", "C–O 2.19", "O–O 1.73"]}, {"between": ["the products' complex", "an adduct"], "is_a_saddle": true, "energy_kJ_per_mol": 154.8, "changing_bonds_ang": ["Si–C 1.96", "Si–O 1.77", "C–O 2.21", "O–O 1.70", "O–H 1.04", "O–H 1.51"]}]}, "starts_in_the_search": 8564, "series": ["Si–CH₃, with OH or OSiH₃ on the centre, in which what changes is the number of OSiH₃ groups on the centre", "Si(OSiH₃)₂(OH)–CH₃ with each etchant"], "structures_ang": {"the separate cluster": ["C -2.370 0.268 -0.592", "Si -0.568 0.614 -0.525", "O -0.275 1.961 -1.425", "O 0.326 -0.616 -1.134", "Si 1.053 -2.071 -0.889", "O -0.092 0.852 1.025", "Si 1.154 0.907 2.098", "H -2.609 -0.626 0.006", "H -2.947 1.116 -0.190", "H -2.694 0.088 -1.629", "H 0.640 2.259 -1.546", "H 2.512 -1.926 -1.109", "H 0.805 -2.539 0.496", "H 0.502 -3.053 -1.853", "H 1.724 2.275 2.136", "H 0.633 0.546 3.437", "H 2.209 -0.055 1.694"], "the reactants' complex": ["O 0.854 -1.173 -0.415", "Si 0.703 0.329 -1.055", "O -0.125 0.270 -2.464", "Si -1.027 -0.588 -3.540", "O -0.225 1.250 -0.032", "Si -1.719 1.978 -0.128", "C 2.365 1.077 -1.259", "O 1.038 1.562 2.438", "O 0.685 0.334 3.102", "O -1.868 -0.493 2.413", "O 2.293 -1.412 1.912", "O -1.463 -2.184 0.333", "H 0.005 -1.635 -0.139", "H -0.921 -2.038 -3.251", "H -2.443 -0.162 -3.435", "H -0.524 -0.310 -4.905", "H -1.696 3.013 -1.188", "H -1.980 2.605 1.185", "H -2.759 0.973 -0.442", "H 2.284 2.087 -1.692", "H 2.990 0.461 -1.925", "H 2.872 1.157 -0.284", "H 0.566 1.491 1.574", "H 1.336 -0.326 2.714", "H -0.971 -0.183 2.683", "H -2.247 -0.890 3.212", "H 3.199 -1.091 1.787", "H 1.877 -1.376 1.018", "H -1.659 -1.627 1.132", "H -1.440 -3.098 0.652"], "saddle 1": ["O -0.529 0.999 0.208", "Si -0.066 -0.116 -1.002", "O 1.494 0.035 -1.576", "Si 3.082 -0.222 -1.300", "O -0.725 0.902 -2.261", "Si -0.030 1.589 -3.564", "C -1.106 -1.609 -1.448", "O 0.567 -1.164 0.466", "O 1.445 -0.434 1.362", "O -1.959 0.261 2.343", "O -1.139 -1.996 2.106", "O -0.807 1.247 4.552", "H -0.835 1.839 -0.167", "H 3.654 0.835 -0.429", "H 3.352 -1.551 -0.699", "H 3.772 -0.161 -2.614", "H 0.598 0.592 -4.474", "H -1.091 2.294 -4.333", "H 1.006 2.596 -3.207", "H -2.168 -1.371 -1.268", "H -1.000 -1.811 -2.525", "H -0.861 -2.527 -0.894", "H -0.421 -1.754 1.381", "H 0.953 0.402 1.486", "H -1.540 0.659 3.157", "H -1.468 0.643 1.560", "H -1.614 -0.931 2.282", "H -1.795 -2.572 1.680", "H 0.155 1.123 4.513", "H -0.926 2.204 4.666"], "intermediate 1": ["O 0.514 1.336 -0.162", "Si -0.603 0.277 0.597", "O -1.854 -0.297 -0.351", "Si -2.395 -1.413 -1.408", "O -1.564 1.663 1.110", "Si -3.125 2.028 0.820", "C -0.333 -0.332 2.352", "O 0.652 -1.272 -1.366", "O 0.503 -1.130 0.076", "O 2.944 -0.212 -2.494", "O 2.976 -1.143 1.073", "O 3.020 1.042 -0.249", "H 0.230 2.260 -0.089", "H -3.874 -1.474 -1.276", "H -1.856 -2.769 -1.131", "H -2.072 -1.036 -2.807", "H -4.065 0.974 1.292", "H -3.448 3.276 1.564", "H -3.412 2.284 -0.618", "H 0.142 0.469 2.942", "H -1.318 -0.523 2.809", "H 0.275 -1.242 2.448", "H 0.627 -2.238 -1.473", "H 2.936 -1.073 2.040", "H 2.104 -0.636 -2.191", "H 2.703 0.316 -3.271", "H 2.027 -1.240 0.771", "H 3.125 0.652 -1.187", "H 3.146 0.228 0.366", "H 1.995 1.223 -0.189"], "saddle 2": ["O -0.891 0.631 0.430", "Si -0.017 -0.794 0.623", "O -1.256 -1.776 -0.039", "Si -2.829 -1.581 -0.430", "O 1.075 -1.092 -0.603", "Si 0.932 -1.878 -2.040", "C 0.004 -1.864 2.287", "O 2.099 1.274 1.211", "O 1.195 -0.122 1.710", "O 2.195 1.687 -1.342", "O -0.439 1.747 -2.037", "O 0.089 2.866 1.873", "H -0.607 1.408 0.953", "H -3.636 -1.125 0.733", "H -3.357 -2.895 -0.877", "H -3.013 -0.605 -1.536", "H -0.168 -1.326 -2.870", "H 2.211 -1.688 -2.767", "H 0.709 -3.333 -1.849", "H -1.039 -1.761 2.626", "H 0.674 -1.699 3.136", "H 0.184 -2.870 1.877", "H 2.113 1.344 0.187", "H 2.553 2.581 -1.459", "H 0.034 3.757 1.492", "H 1.262 1.732 -1.681", "H -0.728 1.311 -1.199", "H -0.679 1.124 -2.740", "H -0.124 2.969 2.815", "H 1.454 1.978 1.514"], "the products' complex": ["O 0.487 -0.872 -1.961", "Si -0.470 -0.820 -0.661", "O -1.561 -2.007 -0.765", "Si -2.196 -3.463 -0.330", "O -1.286 0.598 -0.552", "Si -2.851 1.123 -0.356", "C 0.020 -0.723 2.020", "O 3.102 -0.046 0.446", "O 0.463 -0.974 0.678", "O 2.339 1.062 -2.047", "O 0.743 2.732 -0.629", "O 2.167 2.243 1.691", "H 1.193 -0.178 -2.074", "H -3.602 -3.256 0.086", "H -1.415 -4.035 0.792", "H -2.145 -4.374 -1.497", "H -2.787 2.583 -0.130", "H -3.636 0.825 -1.577", "H -3.461 0.445 0.811", "H -0.283 0.329 2.133", "H 0.859 -0.934 2.696", "H -0.827 -1.377 2.279", "H 2.237 -0.504 0.530", "H 2.694 1.401 -2.882", "H 2.566 1.412 1.332", "H 1.814 1.801 -1.636", "H -0.020 2.127 -0.585", "H 1.193 2.623 0.245", "H 1.588 1.949 2.410", "H 3.076 0.311 -0.465"]}, "run_times": ["search by a learned potential (OrbMol-v2) plus a model of solvation (30 atoms): 864 s on 32 vCPUs (AMD EPYC).", "convergence of saddles, with the descents to their ends, by B3LYP-D4 in C-PCM water, in PySCF, 5 runs (30 atoms): 831 to 1,714 s each on 16 vCPUs (AMD EPYC, Intel Xeon).", "relaxation of the lowest candidates by B3LYP-D4 in C-PCM water, in PySCF, 3 runs (30 atoms): 477 to 555 s each on 16 vCPUs (AMD EPYC, Intel Xeon).", "vibrations by B3LYP-D4 in C-PCM water, in PySCF, 5 runs (30 atoms): 510 to 881 s each on 32 vCPUs (AMD EPYC, Intel Xeon).", "def2-TZVPD single points in PySCF, in four functionals in SMD water, and in ωB97M-V also in C-PCM and a vacuum, 8 runs (30 atoms): 483 to 1,019 s each on 8 vCPUs (AMD EPYC, Intel Xeon).", "search by a learned potential (OrbMol-v2) plus a model of solvation, 3 runs (13 to 18 atoms): 121 to 240 s each on 16 vCPUs (AMD EPYC, Intel Xeon).", "relaxation of the lowest candidates by B3LYP-D4 in C-PCM water, in PySCF, 2 runs (17 to 18 atoms): 146 to 211 s each on 8 vCPUs (AMD EPYC).", "vibrations by B3LYP-D4 in C-PCM water, in PySCF, 2 runs (17 to 18 atoms): 178 to 271 s each on 16 vCPUs (AMD EPYC, Intel Xeon).", "relaxation of the lowest candidates by B3LYP-D4 in C-PCM water, in PySCF, 3 runs (3 to 13 atoms): 17 to 130 s each on 4 vCPUs (AMD EPYC).", "vibrations by B3LYP-D4 in C-PCM water, in PySCF, 3 runs (3 to 13 atoms): 7 to 184 s each on 4 vCPUs (AMD EPYC, Intel Xeon).", "search by a learned potential (OrbMol-v2) plus a model of solvation, 2 runs (3 to 4 atoms): 10 to 60 s each on 4 vCPUs (AMD EPYC).", "def2-TZVPD single points in PySCF, in four functionals in SMD water, and in ωB97M-V also in C-PCM and a vacuum, 5 runs (3 to 18 atoms): 18 to 325 s each on 4 vCPUs (AMD EPYC, Intel Xeon)."]}